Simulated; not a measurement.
{"formula": "Cs3HoF6", "space_group": "C2/m", "property": "effective masses", "method": {"name": "r²SCAN without spin–orbit coupling or phonons, as the bare bands' conductivity masses, averaged over each edge's carriers at 300 K", "program": "Our DFT code and BoltzTraP2 26.3.1"}, "notes": ["A carrier's mass is the harmonic mean over directions.", "The distance to the next band is the least at one k-point, among the states within 0.1 eV of the edge.", "Real 4f levels, which are left out, can lie within the gap, and then take the place of a band edge.", "Coordinates of k are in the reciprocal axes of the conventional cell.", "The remaining notes are on the crystal's structure and ground state.", "Ho is calculated as trivalent, with its 4f electrons held in the core, so their moment and levels are left out. Its PAW file is pslibrary's, regenerated with an added f projector that was set by agreement with VASP.", "The gap in r²SCAN is usually too narrow, but the 4f levels that are left out, above all Pr's and Tb's, can really lie inside a wide gap, and make the real one narrower still."], "caution": "Some of these results are doubtful; see the notes after them.", "values": {"electron_mass_mₑ": 0.5, "electron_masses_by_direction_mₑ": {"at 4° from the normal to the bc plane": 0.46, "along b": 0.49, "at 4° from c": 0.56}, "electron_density_of_states_mass_mₑ": 0.49, "effective_density_of_conduction_states_at_300_K_per_cm3": 8.7e+18, "conduction_bottom_at": "Γ", "distance_to_the_next_conduction_band_eV": 1.39, "hole_mass_mₑ": 7.7, "hole_masses_by_direction_mₑ": {"at 18° from the normal to the bc plane": 4.2, "at 18° from c": 12, "along b": 14}, "hole_density_of_states_mass_mₑ": 8.5, "effective_density_of_valence_states_at_300_K_per_cm3": 6.2e+20, "valence_top_at": "zone-boundary point k = (0, 0, 0.5)", "distance_to_the_next_valence_band_eV": 0.0}, "structure": {"cell": {"a": 11.759, "b": 6.818, "c": 7.072, "beta": 123.67}, "sites": [["Cs", "2a", 0, 0, 0], ["Cs", "4i", 0.2439, 0, 0.7325], ["Ho", "2d", 0, 0.5, 0.5], ["F", "4i", 0.2953, 0, 0.1954], ["F", "8j", 0.0604, 0.2773, 0.3548]], "relaxed_in": "r²SCAN", "starting_structure": "a calculated one from the Alexandria database"}, "ground_state": {"method": "r²SCAN", "program": "our DFT code", "energy_above_hull_meV_per_atom": 0, "magnetic_order_without_4f_moments": "none"}, "notes_on_the_results": {"notes": ["A check of the slopes at some points suggests that the interpolation makes the holes about 9% too heavy.", "The remaining notes are on the crystal's structure and ground state.", "Learned potentials relaxed some other structures of this formula and put them higher, and DFT didn't calculate them, so one may still be lower."], "on_the_method": {"known_error": "We have no test on bands as narrow as its holes', whose masses depend strongly on the functional, and whose real carriers often hop as small polarons."}}, "run_times": {"this_property": ["Our DFT code, r²SCAN single point with band energies, 2 runs (10 atoms, 48 k-points): 11 s (bands at 5 k-points) and 16 s (bands at 68 k-points) on 4 vCPUs (Intel Xeon).", "Our DFT code, r²SCAN single point with band energies, 4 runs (10 atoms, 48 k-points): from 11 s (bands at 299 k-points) to 18 s (bands at 320 k-points) on 16 vCPUs (Intel Xeon), summing to 62 s.", "BoltzTraP2, band interpolation and Boltzmann transport (10 atoms, 11 bands, 599 irreducible k-points): 28 s on 4 vCPUs (AMD EPYC).", "Together these used 20 vCPU-minutes."]}}